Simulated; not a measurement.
{"material": "RhO₂ on Ge(111)", "family": "metallic compounds on silicon and germanium", "design": {"semiconductor": "Ge", "face": "(111)", "contact": "RhO2"}, "name": "RhO₂ on Ge(111)", "semiconductor": "Ge", "semiconductor_face": "(111)", "contact": "RhO2", "contact_structure": "relaxed from COD 1538934", "contact_space_group": "P4_2/mnm", "spin": "none, so any magnetic order is left out", "terminating_element": null, "segregated_element": null, "method": "Periodic cells of alternating semiconductor and contact, each with two interfaces and its own orientation of the contact, which takes the strain. The learned potential PET-MAD chose each cell's endings and arrangement. Our DFT code then relaxed all but the semiconductor's middle in r²SCAN (PAW, 480 eV). A barrier joins r²SCAN's Fermi level to the bulk's HSE06 band edges through the electrostatic potential in that middle, with spin–orbit coupling in the valence edge. It and the interface energy are means of the cell's two interfaces. The interface energy is against the bulk semiconductor and the strained contact, whose strain energy is the learned potential's, at the chemical potentials given, and against the pure element for any added atoms. A relaxation has settled once its forces are under 0.12 eV/Å and the next step promises under 0.03 eV, or once they are under 0.35 eV/Å and two steps have gained under 0.03 eV.", "check_against_measurements": {"summary": "This method failed its comparison with measurements on such contacts. Against published barriers of 12 compound contacts on Si and Ge, half of them sputtered nitrides and most with one reading, it was 0.30 eV off (root mean square). The difference between two contacts was 0.36 eV off, which is worse than the 0.26 eV of predicting none, and had the right sign in only 7 of 18 pairs that differ by 0.2 eV or more. Three of the nitrides, including the worst miss, had an amorphous layer at the interface, which the calculation lacks, but it fails without them too. SiGe and interface energies are unchecked. So these values are this method's, and aren't known to be a real contact's.", "properties": {}}, "known_limit": "In the comparison with measurements, six of the seven contacts on Ge whose electron barriers were calculated under 0.35 eV measure 0.49 to 0.60 eV. So a low calculated electron barrier on Ge, or a high one for holes, is probably not a real contact's.", "notes": ["every interface is clean and at 0 K; the search lets the outer 3 to 4 Å of each crystal mix, which for a reactive metal can take up most or all of the contact, as that may be only 11 Å thick", "the search is short and can miss the lowest arrangement, and the barriers have no image lowering or band bending", "the k-mesh is shifted to leave out the zone's centre, so states at a band's very edge aren't sampled; a negative barrier means that the Fermi level lies in the band, and its size is rough", "VASP supplied the band edges' small steps from the k-mesh to the true extrema, and the spin–orbit shift"], "caution": "Some of these results are doubtful; see the notes after them.", "electron_barrier_eV": 0.31, "hole_barrier_eV": 0.34, "hse06_band_gap_eV": 0.65, "interface_energy_J_per_m2": -2.23, "values_are": "means over the cells", "cells_without_a_result": 0, "barrier_standard_error_eV": 0.27, "barrier_standard_error_is": "from the difference between a cell's two interfaces", "chemical_potentials_against_the_elements_eV": {"Ge": 0.0, "Rh": -1.43, "O": -0.71}, "cells": [{"contact_face": "(101)", "contact_strains_percent": [2.5, -2.5], "area_angstrom2": 97.6, "formula": "Ge96O83Rh32", "electron_barrier_eV": 0.57, "hole_barrier_eV": 0.08, "interface_energy_J_per_m2": -2.25, "rough_electron_barriers_at_the_semiconductors_upper_and_lower_faces_from_the_field_in_its_middle_eV": [0.05, 1.09], "depth_of_the_deepest_atom_whose_bonding_differs_from_the_bulks_angstrom": 6.6, "k_mesh": [4, 4, 1], "largest_force_eV_per_angstrom": 0.088, "relaxation_settled": true, "thickest_mixed_layer_angstrom": 2.9, "contact_atoms": 115, "contact_atoms_over_3.6_angstrom_from_the_semiconductors": 52, "structure_from_the_learned_potential": {"lattice_angstrom": [[-2.007, 10.427, 0.0], [-8.027, -6.951, 0.0], [-1.306, -3.109, 34.177]], "species": ["O", "O", "O", "O", "O", "O", "O", "O", "Rh", "Rh", "Rh", "Rh", "Rh", "Rh", "Rh", "Rh", "O", "O", "O", "O", "O", "O", "O", "O", "O", "O", "O", "O", "O", "O", "O", "O", "Ge", "Ge", "Ge", "Ge", "Ge", "Ge", "Ge", "Ge", "O", "Ge", "Ge", "Ge", "Ge", "Ge", "O", "Ge", "Ge", "Ge", "Ge", "Ge", "Ge", "Ge", "Ge", "Ge", "Ge", "Ge", "Ge", "Ge", "Ge", "Ge", "Ge", "Ge", "Ge", "Ge", "Ge", "Ge", "Ge", "Ge", "Ge", "Ge", "Ge", "Ge", "Ge", "Ge", "Ge", "Ge", "Ge", "Ge", "Ge", "Ge", "Ge", "Ge", "Ge", "Ge", "Ge", "Ge", "Ge", "Ge", "Ge", "Ge", "Ge", "Ge", "Ge", "Ge", "Ge", "Ge", "Ge", "Ge", "Ge", "Ge", "Ge", "Ge", "Ge", "Ge", "Ge", "Ge", "Ge", "Ge", "Ge", "Ge", "Ge", "Ge", "Ge", "Ge", "Ge", "Ge", "Ge", "Ge", "Ge", "Ge", "O", "Ge", "Ge", "Ge", "Ge", "Ge", "Ge", "Ge", "Ge", "O", "O", "O", "O", "O", "O", "O", "O", "O", "O", "O", "O", "O", "O", "O", "O", "Rh", "Rh", "Rh", "Rh", "Rh", "Rh", "Rh", "Rh", "O", "O", "O", "O", "O", "O", "O", "O", "O", "O", "O", "O", "O", "O", "O", "O", "Rh", "Rh", "Rh", "Rh", "Rh", "Rh", "Rh", "Rh", "O", "O", "O", "O", "O", "O", "O", "O", "O", "O", "O", "O", "O", "O", "O", "O", "Rh", "Rh", "Rh", "Rh", "Rh", "Rh", "Rh", "Rh", "O", "O", "O", "O", "O", "O", "O", "O"], "cartesian_positions_angstrom": [[-1.499, 8.346, -13.903], [-6.029, -4.714, -13.876], [-5.261, 5.578, -13.88], [-2.992, 3.987, -13.883], [-6.748, 1.243, -13.886], [-8.246, -3.082, -13.879], [-1.745, -0.468, -13.849], [-4.504, -0.382, -13.842], [-3.318, 8.198, -13.221], [-1.57, 5.132, -13.244], [-8.093, 2.496, -13.206], [-4.614, -3.616, -13.18], [-4.834, 3.817, -13.199], [-7.864, -4.839, -13.178], [-3.123, 0.762, -13.148], [-6.352, -0.503, -13.177], [-2.886, 6.431, -12.491], [-6.66, 3.616, -12.453], [-7.389, -6.608, -12.377], [-4.409, 2.054, -12.383], [-8.188, -0.683, -12.468], [-5.893, -2.282, -12.338], [-1.678, 1.886, -12.341], [-3.121, -2.573, -12.294], [-5.004, -4.349, -11.278], [-1.95, 4.542, -11.312], [-8.444, 1.818, -11.272], [-4.712, 4.606, -11.269], [-3.141, 8.917, -11.211], [-7.78, -4.076, -11.218], [-6.228, 0.245, -11.27], [-3.477, 0.078, -11.121], [-3.341, 5.7, -10.937], [-2.901, -1.541, -10.89], [-6.287, -3.141, -10.82], [-1.577, 2.85, -10.827], [-1.697, 9.975, -10.812], [-8.052, 0.044, -10.76], [-6.555, 4.333, -10.757], [-4.937, 1.44, -10.692], [-3.057, -2.408, -9.282], [-3.598, 6.623, -8.641], [-2.305, 3.234, -8.425], [-6.344, -2.974, -8.375], [-9.535, 0.823, -7.78], [-9.779, 3.388, -8.357], [-3.645, -0.048, -8.042], [-7.759, 4.905, -7.848], [-4.183, -1.739, -7.808], [-4.577, 4.434, -7.783], [-2.064, 0.862, -7.727], [-8.515, -1.954, -7.751], [-8.027, -2.317, -5.325], [-2.007, 8.11, -5.325], [-6.02, 1.158, -5.325], [-8.027, 4.634, -5.325], [-2.007, 1.158, -5.325], [-4.013, 4.634, -5.325], [-4.013, -2.317, -5.325], [-6.02, -1.158, -4.506], [-8.027, 2.317, -4.506], [-4.013, 2.317, -4.506], [-6.02, 5.793, -4.506], [-8.027, -4.634, -4.506], [-2.007, 5.793, -4.506], [-2.007, -1.158, -4.506], [-6.02, -1.158, -2.048], [-8.027, 2.317, -2.048], [-4.013, 2.317, -2.048], [-6.02, 5.793, -2.048], [-8.027, -4.634, -2.048], [-2.007, 5.793, -2.048], [-2.007, -1.158, -2.048], [-4.013, 0.0, -1.229], [-6.02, 3.476, -1.229], [-2.007, 3.476, -1.229], [-4.013, 6.951, -1.229], [-6.02, -3.476, -1.229], [-8.027, 0.0, -1.229], [-2.007, 10.427, -1.229], [-4.013, 0.0, 1.229], [-6.02, 3.476, 1.229], [-2.007, 3.476, 1.229], [-4.013, 6.951, 1.229], [-6.02, -3.476, 1.229], [-8.027, 0.0, 1.229], [0.0, 0.0, 1.229], [-2.007, 1.158, 2.048], [-4.013, 4.634, 2.048], [-8.027, -2.317, 2.048], [-2.007, 8.11, 2.048], [-4.013, -2.317, 2.048], [-6.02, 1.158, 2.048], [-8.027, 4.634, 2.048], [-2.007, 1.158, 4.506], [-4.013, 4.634, 4.506], [-8.027, -2.317, 4.506], [-2.007, 8.11, 4.506], [-4.013, -2.317, 4.506], [-6.02, 1.158, 4.506], [-8.027, 4.634, 4.506], [-8.027, -4.634, 5.325], [-2.007, 5.793, 5.325], [-6.02, -1.158, 5.325], [-8.027, 2.317, 5.325], [-2.007, -1.158, 5.325], [-4.013, 2.317, 5.325], [-6.02, 5.793, 5.325], [-2.033, 6.005, 7.76], [-8.113, 2.176, 7.757], [-4.132, 2.33, 7.789], [-5.967, -1.235, 7.784], [-5.959, 5.711, 7.817], [-7.813, -4.836, 7.825], [-2.013, -1.096, 7.84], [-6.161, 3.349, 8.562], [-7.952, -0.134, 8.642], [-4.033, 0.059, 8.633], [-5.891, -3.568, 8.649], [-4.09, 7.033, 8.673], [-2.476, 3.873, 8.71], [-9.998, 3.328, 8.856], [-0.977, 2.934, 8.941], [-7.742, -1.037, 11.04], [-1.139, 1.327, 11.088], [-6.204, 3.323, 11.057], [-6.072, -4.212, 11.085], [-9.44, 1.89, 11.109], [-4.434, -0.014, 11.103], [-2.93, 4.269, 11.136], [-4.556, 7.533, 11.141], [-3.964, -1.718, 11.454], [-7.512, 4.535, 11.472], [-6.229, -0.107, 11.497], [-4.742, 4.27, 11.507], [-7.813, -4.441, 11.543], [-3.239, 8.657, 11.564], [-2.496, 2.598, 11.575], [-9.031, 0.164, 11.598], [-8.097, -1.87, 12.629], [-6.622, 2.458, 12.561], [-2.794, 5.266, 12.614], [-4.278, 0.866, 12.647], [-5.827, -3.394, 12.642], [-5.063, 6.774, 12.669], [-9.332, 2.707, 12.712], [-1.511, 0.722, 12.784], [-6.133, 0.68, 13.44], [-7.658, -3.642, 13.463], [-1.35, 6.383, 13.474], [-4.357, -2.318, 13.463], [-7.877, 3.808, 13.467], [-4.617, 5.008, 13.476], [-2.842, 1.993, 13.499], [-1.11, -1.052, 13.522], [-4.228, 3.242, 14.144], [-5.726, -1.074, 14.141], [-1.463, 3.166, 14.154], [-7.968, 0.561, 14.141], [-6.449, 4.906, 14.154], [-2.707, 7.61, 14.172], [-2.951, -1.201, 14.174], [-7.212, -5.384, 14.178], [-0.946, -0.29, 15.308], [-4.457, 5.789, 15.27], [-7.486, -2.865, 15.256], [-5.974, 1.458, 15.242], [-3.209, 1.308, 15.296], [-4.712, -3.018, 15.259], [-1.705, 5.658, 15.271], [-8.206, 3.077, 15.258], [-2.794, -0.464, 15.994], [-6.295, 5.631, 15.974], [-1.289, 3.894, 15.969], [-7.805, 1.288, 15.956], [-6.05, -1.748, 15.965], [-7.544, -6.087, 15.978], [-4.55, 2.585, 15.969], [-3.037, 6.932, 15.978], [-4.632, -0.639, 16.68], [-6.128, -4.963, 16.677], [-3.132, 3.72, 16.657], [-1.619, 8.064, 16.665], [-4.379, 8.204, 16.685], [-5.884, 3.867, 16.67], [-0.863, 2.132, 16.666], [-7.386, -0.473, 16.663], [-2.625, 0.297, 17.802], [-6.142, 6.398, 17.798], [-1.124, 4.655, 17.78], [-7.65, 2.048, 17.78], [-4.895, 1.888, 17.788], [-6.395, -2.455, 17.787], [-3.387, 6.247, 17.794], [-7.887, -6.794, 17.792], [-4.47, 0.127, 18.497], [-5.967, -4.212, 18.502], [-2.964, 4.484, 18.47], [-9.486, 1.869, 18.486], [-7.727, -1.179, 18.479], [-1.196, 1.429, 18.478], [-6.232, 3.166, 18.491], [-4.727, 7.517, 18.512], [-6.308, -0.044, 19.183], [-7.806, -4.388, 19.188], [-4.81, 4.327, 19.17], [-3.302, 8.657, 19.202], [-4.071, -1.647, 19.223], [-7.557, 4.443, 19.21], [-2.544, 2.703, 19.143], [-9.068, 0.093, 19.174]]}, "structure_relaxed_in_r2scan": {"lattice_angstrom": [[-2.007, 10.427, 0.0], [-8.027, -6.951, 0.0], [-1.269, -3.144, 34.207]], "species": ["O", "O", "O", "O", "O", "O", "O", "O", "Rh", "Rh", "Rh", "Rh", "Rh", "Rh", "Rh", "Rh", "O", "O", "O", "O", "O", "O", "O", "O", "O", "O", "O", "O", "O", "O", "O", "O", "Ge", "Ge", "Ge", "Ge", "Ge", "Ge", "Ge", "Ge", "O", "Ge", "Ge", "Ge", "Ge", "Ge", "O", "Ge", "Ge", "Ge", "Ge", "Ge", "Ge", "Ge", "Ge", "Ge", "Ge", "Ge", "Ge", "Ge", "Ge", "Ge", "Ge", "Ge", "Ge", "Ge", "Ge", "Ge", "Ge", "Ge", "Ge", "Ge", "Ge", "Ge", "Ge", "Ge", "Ge", "Ge", "Ge", "Ge", "Ge", "Ge", "Ge", "Ge", "Ge", "Ge", "Ge", "Ge", "Ge", "Ge", "Ge", "Ge", "Ge", "Ge", "Ge", "Ge", "Ge", "Ge", "Ge", "Ge", "Ge", "Ge", "Ge", "Ge", "Ge", "Ge", "Ge", "Ge", "Ge", "Ge", "Ge", "Ge", "Ge", "Ge", "Ge", "Ge", "Ge", "Ge", "Ge", "Ge", "Ge", "Ge", "O", "Ge", "Ge", "Ge", "Ge", "Ge", "Ge", "Ge", "Ge", "O", "O", "O", "O", "O", "O", "O", "O", "O", "O", "O", "O", "O", "O", "O", "O", "Rh", "Rh", "Rh", "Rh", "Rh", "Rh", "Rh", "Rh", "O", "O", "O", "O", "O", "O", "O", "O", "O", "O", "O", "O", "O", "O", "O", "O", "Rh", "Rh", "Rh", "Rh", "Rh", "Rh", "Rh", "Rh", "O", "O", "O", "O", "O", "O", "O", "O", "O", "O", "O", "O", "O", "O", "O", "O", "Rh", "Rh", "Rh", "Rh", "Rh", "Rh", "Rh", "Rh", "O", "O", "O", "O", "O", "O", "O", "O"], "cartesian_positions_angstrom": [[-1.54, 8.442, -13.961], [-6.067, -4.609, -13.941], [-5.349, 5.535, -13.945], [-3.036, 4.085, -13.938], [-6.84, 1.2, -13.952], [-8.338, -3.126, -13.937], [-1.831, -0.508, -13.911], [-4.539, -0.288, -13.909], [-3.32, 8.203, -13.217], [-1.572, 5.142, -13.239], [-8.096, 2.501, -13.208], [-4.612, -3.607, -13.182], [-4.841, 3.817, -13.198], [-7.866, -4.836, -13.169], [-3.119, 0.767, -13.147], [-6.352, -0.499, -13.18], [-2.811, 6.481, -12.441], [-6.633, 3.543, -12.413], [-7.328, -6.57, -12.333], [-4.334, 2.095, -12.323], [-8.147, -0.764, -12.408], [-5.807, -2.23, -12.292], [-1.645, 1.814, -12.271], [-3.09, -2.641, -12.257], [-5.037, -4.374, -11.318], [-2.007, 4.51, -11.336], [-8.493, 1.772, -11.313], [-4.742, 4.654, -11.3], [-3.164, 8.974, -11.24], [-7.788, -4.016, -11.238], [-6.227, 0.3, -11.297], [-3.521, 0.04, -11.147], [-3.356, 5.708, -10.937], [-2.911, -1.558, -10.887], [-6.272, -3.138, -10.831], [-1.571, 2.854, -10.81], [-1.692, 9.962, -10.813], [-8.019, 0.045, -10.736], [-6.57, 4.331, -10.744], [-4.912, 1.434, -10.674], [-3.039, -2.426, -9.272], [-3.613, 6.65, -8.646], [-2.31, 3.219, -8.412], [-6.314, -2.879, -8.408], [-9.546, 0.812, -7.764], [-9.748, 3.373, -8.368], [-3.567, -0.071, -8.066], [-7.762, 4.965, -7.818], [-4.149, -1.728, -7.79], [-4.612, 4.452, -7.783], [-2.015, 0.86, -7.714], [-8.52, -1.994, -7.731], [-8.027, -2.317, -5.325], [-2.007, 8.11, -5.325], [-6.02, 1.158, -5.325], [-8.027, 4.634, -5.325], [-2.007, 1.158, -5.325], [-4.013, 4.634, -5.325], [-4.013, -2.317, -5.325], [-6.02, -1.158, -4.506], [-8.027, 2.317, -4.506], [-4.013, 2.317, -4.506], [-6.02, 5.793, -4.506], [-8.027, -4.634, -4.506], [-2.007, 5.793, -4.506], [-2.007, -1.158, -4.506], [-6.02, -1.158, -2.048], [-8.027, 2.317, -2.048], [-4.013, 2.317, -2.048], [-6.02, 5.793, -2.048], [-8.027, -4.634, -2.048], [-2.007, 5.793, -2.048], [-2.007, -1.158, -2.048], [-4.013, 0.0, -1.229], [-6.02, 3.476, -1.229], [-2.007, 3.476, -1.229], [-4.013, 6.951, -1.229], [-6.02, -3.476, -1.229], [-8.027, 0.0, -1.229], [-2.007, 10.427, -1.229], [-4.013, 0.0, 1.229], [-6.02, 3.476, 1.229], [-2.007, 3.476, 1.229], [-4.013, 6.951, 1.229], [-6.02, -3.476, 1.229], [-8.027, 0.0, 1.229], [0.0, 0.0, 1.229], [-2.007, 1.158, 2.048], [-4.013, 4.634, 2.048], [-8.027, -2.317, 2.048], [-2.007, 8.11, 2.048], [-4.013, -2.317, 2.048], [-6.02, 1.158, 2.048], [-8.027, 4.634, 2.048], [-2.007, 1.158, 4.506], [-4.013, 4.634, 4.506], [-8.027, -2.317, 4.506], [-2.007, 8.11, 4.506], [-4.013, -2.317, 4.506], [-6.02, 1.158, 4.506], [-8.027, 4.634, 4.506], [-8.027, -4.634, 5.325], [-2.007, 5.793, 5.325], [-6.02, -1.158, 5.325], [-8.027, 2.317, 5.325], [-2.007, -1.158, 5.325], [-4.013, 2.317, 5.325], [-6.02, 5.793, 5.325], [-1.992, 6.073, 7.76], [-8.113, 2.268, 7.697], [-4.124, 2.395, 7.783], [-6.051, -1.11, 7.794], [-6.016, 5.768, 7.802], [-7.819, -4.816, 7.846], [-2.023, -1.066, 7.84], [-6.172, 3.411, 8.521], [-7.991, 0.084, 8.718], [-4.047, 0.107, 8.612], [-5.938, -3.472, 8.656], [-4.117, 7.045, 8.629], [-2.446, 3.925, 8.701], [-9.991, 3.335, 8.846], [-1.042, 2.865, 8.937], [-7.711, -1.254, 11.016], [-1.108, 1.321, 11.038], [-6.217, 3.331, 11.011], [-6.074, -4.206, 11.055], [-9.392, 1.748, 11.072], [-4.476, -0.048, 11.06], [-2.927, 4.252, 11.116], [-4.548, 7.508, 11.098], [-3.912, -1.714, 11.431], [-7.485, 4.557, 11.465], [-6.232, -0.197, 11.495], [-4.726, 4.196, 11.503], [-7.794, -4.49, 11.553], [-3.188, 8.537, 11.556], [-2.446, 2.595, 11.538], [-8.962, 0.078, 11.621], [-8.114, -1.927, 12.69], [-6.68, 2.396, 12.451], [-2.805, 5.282, 12.562], [-4.308, 0.918, 12.542], [-5.851, -3.339, 12.58], [-5.13, 6.708, 12.572], [-9.341, 2.721, 12.599], [-1.587, 0.638, 12.662], [-6.128, 0.657, 13.393], [-7.651, -3.67, 13.468], [-1.333, 6.33, 13.469], [-4.347, -2.34, 13.428], [-7.877, 3.771, 13.422], [-4.616, 4.986, 13.444], [-2.84, 1.957, 13.447], [-1.093, -1.085, 13.477], [-4.15, 3.259, 14.165], [-5.636, -1.044, 14.169], [-1.426, 3.047, 14.196], [-7.933, 0.461, 14.169], [-6.422, 4.807, 14.174], [-2.62, 7.624, 14.198], [-2.902, -1.308, 14.194], [-7.14, -5.39, 14.195], [-0.969, -0.229, 15.228], [-4.484, 5.856, 15.202], [-7.501, -2.828, 15.222], [-6.002, 1.534, 15.161], [-3.286, 1.235, 15.213], [-4.78, -3.083, 15.192], [-1.781, 5.578, 15.23], [-8.283, 2.994, 15.181], [-2.773, -0.485, 15.976], [-6.279, 5.609, 15.96], [-1.277, 3.862, 15.974], [-7.785, 1.264, 15.945], [-6.03, -1.771, 15.957], [-7.527, -6.125, 15.963], [-4.537, 2.556, 15.952], [-3.023, 6.905, 15.973], [-4.567, -0.756, 16.728], [-6.067, -5.09, 16.724], [-3.076, 3.591, 16.716], [-1.557, 7.943, 16.72], [-4.266, 8.234, 16.735], [-5.776, 3.89, 16.715], [-0.751, 2.146, 16.719], [-7.272, -0.448, 16.714], [-2.648, 0.375, 17.745], [-6.162, 6.468, 17.742], [-1.147, 4.724, 17.735], [-7.674, 2.124, 17.724], [-4.974, 1.811, 17.728], [-6.462, -2.528, 17.734], [-3.465, 6.171, 17.744], [-7.963, -6.874, 17.737], [-4.448, 0.105, 18.504], [-5.944, -4.24, 18.504], [-2.945, 4.456, 18.482], [-9.463, 1.842, 18.496], [-7.703, -1.203, 18.484], [-1.172, 1.402, 18.487], [-6.212, 3.142, 18.494], [-4.705, 7.495, 18.518], [-6.236, -0.174, 19.251], [-7.736, -4.514, 19.256], [-4.743, 4.202, 19.238], [-3.233, 8.534, 19.275], [-3.945, -1.616, 19.295], [-7.436, 4.468, 19.273], [-2.426, 2.724, 19.212], [-8.951, 0.116, 19.239]]}}, {"contact_face": "(101)", "contact_strains_percent": [2.5, -2.5], "area_angstrom2": 97.6, "formula": "Ge99O82Rh32", "electron_barrier_eV": 0.05, "hole_barrier_eV": 0.6, "interface_energy_J_per_m2": -2.21, "rough_electron_barriers_at_the_semiconductors_upper_and_lower_faces_from_the_field_in_its_middle_eV": [0.21, -0.12], "k_mesh": [4, 4, 1], "largest_force_eV_per_angstrom": 0.058, "relaxation_settled": true, "thickest_mixed_layer_angstrom": 2.6, "contact_atoms": 114, "contact_atoms_over_3.6_angstrom_from_the_semiconductors": 48, "structure_from_the_learned_potential": {"lattice_angstrom": [[-2.007, 10.427, 0.0], [-8.027, -6.951, 0.0], [1.406, 7.186, 34.466]], "species": ["O", "O", "O", "O", "O", "O", "O", "O", "Rh", "Rh", "Rh", "Rh", "Rh", "Rh", "Rh", "Rh", "O", "O", "O", "O", "O", "O", "O", "O", "O", "O", "O", "O", "O", "O", "O", "O", "Ge", "Ge", "Ge", "Ge", "Ge", "Ge", "Ge", "O", "Ge", "O", "Ge", "Ge", "Ge", "Ge", "Ge", "Ge", "Ge", "Ge", "Ge", "Ge", "Ge", "Ge", "Ge", "Ge", "Ge", "Ge", "Ge", "Ge", "Ge", "Ge", "Ge", "Ge", "Ge", "Ge", "Ge", "Ge", "Ge", "Ge", "Ge", "Ge", "Ge", "Ge", "Ge", "Ge", "Ge", "Ge", "Ge", "Ge", "Ge", "Ge", "Ge", "Ge", "Ge", "Ge", "Ge", "Ge", "Ge", "Ge", "Ge", "Ge", "Ge", "Ge", "Ge", "Ge", "Ge", "Ge", "Ge", "Ge", "Ge", "Ge", "Ge", "Ge", "Ge", "Ge", "Ge", "Ge", "Ge", "Ge", "Ge", "Ge", "Ge", "Ge", "Ge", "Ge", "Ge", "Ge", "Ge", "Ge", "Ge", "Ge", "Ge", "Ge", "Ge", "Ge", "Ge", "Ge", "Ge", "Ge", "Ge", "Ge", "Ge", "O", "O", "O", "O", "O", "O", "O", "O", "O", "O", "O", "O", "O", "O", "O", "O", "Rh", "Rh", "Rh", "Rh", "Rh", "Rh", "Rh", "Rh", "O", "O", "O", "O", "O", "O", "O", "O", "O", "O", "O", "O", "O", "O", "O", "O", "Rh", "Rh", "Rh", "Rh", "Rh", "Rh", "Rh", "Rh", "O", "O", "O", "O", "O", "O", "O", "O", "O", "O", "O", "O", "O", "O", "O", "O", "Rh", "Rh", "Rh", "Rh", "Rh", "Rh", "Rh", "Rh", "O", "O", "O", "O", "O", "O", "O", "O"], "cartesian_positions_angstrom": [[-2.063, 0.003, -14.207], [-3.241, 2.546, -14.209], [-7.748, 1.636, -14.208], [-7.527, 4.414, -14.17], [-6.491, -0.87, -14.16], [-6.758, -3.599, -14.143], [-2.937, 5.277, -14.134], [-4.249, 7.67, -14.133], [-6.076, 0.938, -13.53], [-8.826, 3.153, -13.541], [-4.264, 4.049, -13.5], [-1.642, 1.77, -13.473], [-7.8, -2.099, -13.448], [-3.303, -1.266, -13.44], [-2.552, 7.073, -13.45], [-5.099, -4.274, -13.43], [-5.579, 2.737, -12.797], [-2.073, 8.85, -12.785], [-4.422, 0.217, -12.7], [-8.864, -0.561, -12.646], [-1.073, 3.536, -12.616], [-5.414, 5.465, -12.624], [-8.176, -6.067, -12.557], [-4.568, -2.551, -12.472], [-5.953, -4.496, -11.656], [-3.185, 7.067, -11.582], [-8.268, 3.199, -11.594], [-2.462, -0.865, -11.547], [-3.527, 4.341, -11.547], [-2.497, 1.781, -11.486], [-7.098, -1.827, -11.479], [-6.688, 0.923, -11.476], [-0.639, -0.516, -11.47], [-6.644, 2.772, -11.413], [-4.431, 5.944, -11.171], [-8.002, -0.267, -11.116], [-2.022, 3.507, -11.111], [-3.664, 0.442, -11.112], [-5.682, -2.9, -11.058], [-5.706, 3.436, -10.125], [-0.392, -0.294, -8.99], [-8.826, 3.912, -8.878], [-4.18, 6.724, -8.718], [-8.168, -0.009, -8.642], [-4.065, 0.123, -8.64], [-1.855, 3.49, -8.622], [-5.875, -3.25, -8.617], [-5.881, 3.44, -8.338], [-2.208, 7.963, -7.882], [-2.011, 1.174, -7.837], [-7.78, 4.854, -7.793], [-7.947, -2.279, -7.79], [-3.91, -2.217, -7.785], [-6.136, 1.107, -7.774], [-3.866, 4.55, -7.712], [-8.027, -2.317, -5.325], [-2.007, 8.11, -5.325], [-6.02, 1.158, -5.325], [-8.027, 4.634, -5.325], [-2.007, 1.158, -5.325], [-4.013, 4.634, -5.325], [-4.013, -2.317, -5.325], [-6.02, -1.158, -4.506], [-8.027, 2.317, -4.506], [-4.013, 2.317, -4.506], [-6.02, 5.793, -4.506], [-8.027, -4.634, -4.506], [-2.007, 5.793, -4.506], [-2.007, -1.158, -4.506], [-6.02, -1.158, -2.048], [-8.027, 2.317, -2.048], [-4.013, 2.317, -2.048], [-6.02, 5.793, -2.048], [-8.027, -4.634, -2.048], [-2.007, 5.793, -2.048], [-2.007, -1.158, -2.048], [-4.013, 0.0, -1.229], [-6.02, 3.476, -1.229], [-2.007, 3.476, -1.229], [-4.013, 6.951, -1.229], [-6.02, -3.476, -1.229], [-8.027, 0.0, -1.229], [-2.007, 10.427, -1.229], [-4.013, 0.0, 1.229], [-6.02, 3.476, 1.229], [-2.007, 3.476, 1.229], [-4.013, 6.951, 1.229], [-6.02, -3.476, 1.229], [-8.027, 0.0, 1.229], [0.0, 0.0, 1.229], [-2.007, 1.158, 2.048], [-4.013, 4.634, 2.048], [-8.027, -2.317, 2.048], [-2.007, 8.11, 2.048], [-4.013, -2.317, 2.048], [-6.02, 1.158, 2.048], [-8.027, 4.634, 2.048], [-2.007, 1.158, 4.506], [-4.013, 4.634, 4.506], [-8.027, -2.317, 4.506], [-2.007, 8.11, 4.506], [-4.013, -2.317, 4.506], [-6.02, 1.158, 4.506], [-8.027, 4.634, 4.506], [-8.027, -4.634, 5.325], [-2.007, 5.793, 5.325], [-6.02, -1.158, 5.325], [-8.027, 2.317, 5.325], [-2.007, -1.158, 5.325], [-4.013, 2.317, 5.325], [-6.02, 5.793, 5.325], [-6.075, 5.741, 7.763], [-1.985, 5.818, 7.784], [-7.943, -4.681, 7.77], [-3.895, 2.338, 7.806], [-7.986, 2.278, 7.815], [-2.01, -1.2, 7.834], [-5.966, -1.179, 7.832], [-4.085, 6.846, 8.56], [-1.843, 3.534, 8.588], [-5.942, 3.431, 8.59], [-7.994, -0.021, 8.64], [-5.994, -3.52, 8.725], [-10.006, 3.375, 8.695], [-3.946, 0.068, 8.76], [-6.813, -4.822, 11.046], [-4.16, 6.535, 11.036], [-1.727, 4.052, 11.084], [-5.022, -2.029, 11.102], [-6.206, 3.376, 11.078], [-2.533, 9.546, 11.086], [-7.69, 0.253, 11.118], [-3.336, 1.016, 11.146], [-7.366, 2.046, 11.463], [-2.654, 5.626, 11.462], [-2.998, 2.842, 11.502], [-6.104, -0.442, 11.519], [-1.646, 0.516, 11.528], [-7.201, 4.829, 11.519], [-3.736, 8.243, 11.527], [-6.363, -3.132, 11.684], [-5.133, 6.415, 12.538], [-8.871, -2.528, 12.611], [-8.658, 0.27, 12.612], [-5.34, 3.612, 12.619], [-9.789, 2.807, 12.673], [-7.614, -4.947, 12.713], [-4.302, -1.599, 12.728], [-4.139, 1.082, 12.734], [-6.437, 5.105, 13.437], [-1.938, 5.922, 13.434], [-3.667, 2.891, 13.474], [-8.128, 2.058, 13.464], [-0.913, 0.769, 13.491], [-2.598, -2.262, 13.467], [-7.168, -3.185, 13.502], [-5.451, -0.173, 13.502], [-3.268, 4.705, 14.129], [-2.941, 7.46, 14.132], [-1.976, 2.265, 14.172], [-6.783, -1.383, 14.163], [-6.475, 1.369, 14.162], [-5.472, -3.816, 14.159], [-7.725, 3.853, 14.158], [-2.209, -0.489, 14.178], [-4.441, 2.864, 15.272], [-3.401, -2.352, 15.257], [-8.934, 2.003, 15.248], [-7.97, -3.222, 15.295], [-4.698, 0.091, 15.292], [-5.671, 5.34, 15.237], [-9.216, -0.775, 15.241], [-8.187, -5.96, 15.28], [-5.761, 1.609, 15.981], [-4.739, -3.597, 15.958], [-2.239, 7.694, 15.948], [-1.247, 2.484, 15.994], [-8.493, 3.796, 15.973], [-7.525, -1.435, 15.972], [-2.985, -0.555, 15.975], [-3.996, 4.653, 15.966], [-6.829, 3.11, 16.691], [-5.827, -2.096, 16.654], [-3.308, 9.203, 16.659], [-2.323, 3.976, 16.691], [-7.088, 0.368, 16.66], [-6.046, -4.842, 16.678], [-3.54, 6.44, 16.67], [-2.556, 1.237, 16.684], [-4.783, 4.594, 17.783], [-3.761, -0.601, 17.785], [-9.277, 3.75, 17.784], [-8.309, -1.479, 17.783], [-5.017, 1.849, 17.798], [-3.993, -3.354, 17.772], [-9.532, 0.998, 17.767], [-8.512, -4.23, 17.801], [-6.086, 3.348, 18.514], [-5.078, -1.851, 18.458], [-2.568, 9.458, 18.47], [-1.57, 4.207, 18.509], [-6.821, -4.881, 18.501], [-7.865, 0.306, 18.47], [-3.326, 1.2, 18.5], [-4.333, 6.377, 18.485], [-7.147, 4.852, 19.223], [-6.158, -0.337, 19.128], [-1.617, 0.551, 19.18], [-2.673, 5.664, 19.241], [-7.407, 2.081, 19.23], [-6.381, -3.092, 19.184], [-3.889, 8.179, 19.162], [-2.868, 2.973, 19.217]]}, "structure_relaxed_in_r2scan": {"lattice_angstrom": [[-2.007, 10.427, 0.0], [-8.027, -6.951, 0.0], [1.418, 7.168, 34.457]], "species": ["O", "O", "O", "O", "O", "O", "O", "O", "Rh", "Rh", "Rh", "Rh", "Rh", "Rh", "Rh", "Rh", "O", "O", "O", "O", "O", "O", "O", "O", "O", "O", "O", "O", "O", "O", "O", "O", "Ge", "Ge", "Ge", "Ge", "Ge", "Ge", "Ge", "O", "Ge", "O", "Ge", "Ge", "Ge", "Ge", "Ge", "Ge", "Ge", "Ge", "Ge", "Ge", "Ge", "Ge", "Ge", "Ge", "Ge", "Ge", "Ge", "Ge", "Ge", "Ge", "Ge", "Ge", "Ge", "Ge", "Ge", "Ge", "Ge", "Ge", "Ge", "Ge", "Ge", "Ge", "Ge", "Ge", "Ge", "Ge", "Ge", "Ge", "Ge", "Ge", "Ge", "Ge", "Ge", "Ge", "Ge", "Ge", "Ge", "Ge", "Ge", "Ge", "Ge", "Ge", "Ge", "Ge", "Ge", "Ge", "Ge", "Ge", "Ge", "Ge", "Ge", "Ge", "Ge", "Ge", "Ge", "Ge", "Ge", "Ge", "Ge", "Ge", "Ge", "Ge", "Ge", "Ge", "Ge", "Ge", "Ge", "Ge", "Ge", "Ge", "Ge", "Ge", "Ge", "Ge", "Ge", "Ge", "Ge", "Ge", "Ge", "Ge", "Ge", "O", "O", "O", "O", "O", "O", "O", "O", "O", "O", "O", "O", "O", "O", "O", "O", "Rh", "Rh", "Rh", "Rh", "Rh", "Rh", "Rh", "Rh", "O", "O", "O", "O", "O", "O", "O", "O", "O", "O", "O", "O", "O", "O", "O", "O", "Rh", "Rh", "Rh", "Rh", "Rh", "Rh", "Rh", "Rh", "O", "O", "O", "O", "O", "O", "O", "O", "O", "O", "O", "O", "O", "O", "O", "O", "Rh", "Rh", "Rh", "Rh", "Rh", "Rh", "Rh", "Rh", "O", "O", "O", "O", "O", "O", "O", "O"], "cartesian_positions_angstrom": [[-2.129, 0.024, -14.223], [-3.206, 2.595, -14.239], [-7.702, 1.698, -14.23], [-7.601, 4.442, -14.206], [-6.577, -0.843, -14.186], [-6.737, -3.551, -14.166], [-3.032, 5.319, -14.168], [-4.218, 7.728, -14.162], [-6.085, 0.927, -13.499], [-8.834, 3.148, -13.495], [-4.283, 4.036, -13.483], [-1.655, 1.763, -13.453], [-7.82, -2.108, -13.418], [-3.317, -1.275, -13.413], [-2.567, 7.072, -13.41], [-5.125, -4.287, -13.4], [-5.499, 2.671, -12.726], [-1.953, 8.772, -12.628], [-4.49, 0.138, -12.611], [-8.939, -0.64, -12.556], [-1.042, 3.502, -12.545], [-5.498, 5.368, -12.554], [-8.202, -6.1, -12.514], [-4.503, -2.602, -12.386], [-6.024, -4.488, -11.644], [-3.288, 7.09, -11.572], [-8.228, 3.304, -11.559], [-2.456, -0.864, -11.522], [-3.519, 4.364, -11.545], [-2.548, 1.786, -11.48], [-7.067, -1.789, -11.464], [-6.755, 0.95, -11.474], [-0.651, -0.531, -11.442], [-6.629, 2.8, -11.407], [-4.485, 5.924, -11.171], [-8.013, -0.267, -11.097], [-2.048, 3.496, -11.099], [-3.665, 0.43, -11.086], [-5.701, -2.904, -11.056], [-5.665, 3.392, -10.093], [-0.38, -0.298, -8.978], [-8.802, 3.866, -8.837], [-4.217, 6.719, -8.722], [-8.194, -0.0, -8.627], [-4.071, 0.123, -8.621], [-1.86, 3.494, -8.618], [-5.91, -3.249, -8.612], [-5.882, 3.439, -8.324], [-2.241, 7.963, -7.865], [-2.009, 1.173, -7.831], [-7.774, 4.854, -7.791], [-7.965, -2.269, -7.776], [-3.934, -2.223, -7.776], [-6.152, 1.106, -7.768], [-3.872, 4.553, -7.709], [-8.027, -2.317, -5.325], [-2.007, 8.11, -5.325], [-6.02, 1.158, -5.325], [-8.027, 4.634, -5.325], [-2.007, 1.158, -5.325], [-4.013, 4.634, -5.325], [-4.013, -2.317, -5.325], [-6.02, -1.158, -4.506], [-8.027, 2.317, -4.506], [-4.013, 2.317, -4.506], [-6.02, 5.793, -4.506], [-8.027, -4.634, -4.506], [-2.007, 5.793, -4.506], [-2.007, -1.158, -4.506], [-6.02, -1.158, -2.048], [-8.027, 2.317, -2.048], [-4.013, 2.317, -2.048], [-6.02, 5.793, -2.048], [-8.027, -4.634, -2.048], [-2.007, 5.793, -2.048], [-2.007, -1.158, -2.048], [-4.013, 0.0, -1.229], [-6.02, 3.476, -1.229], [-2.007, 3.476, -1.229], [-4.013, 6.951, -1.229], [-6.02, -3.476, -1.229], [-8.027, 0.0, -1.229], [-2.007, 10.427, -1.229], [-4.013, 0.0, 1.229], [-6.02, 3.476, 1.229], [-2.007, 3.476, 1.229], [-4.013, 6.951, 1.229], [-6.02, -3.476, 1.229], [-8.027, 0.0, 1.229], [0.0, 0.0, 1.229], [-2.007, 1.158, 2.048], [-4.013, 4.634, 2.048], [-8.027, -2.317, 2.048], [-2.007, 8.11, 2.048], [-4.013, -2.317, 2.048], [-6.02, 1.158, 2.048], [-8.027, 4.634, 2.048], [-2.007, 1.158, 4.506], [-4.013, 4.634, 4.506], [-8.027, -2.317, 4.506], [-2.007, 8.11, 4.506], [-4.013, -2.317, 4.506], [-6.02, 1.158, 4.506], [-8.027, 4.634, 4.506], [-8.027, -4.634, 5.325], [-2.007, 5.793, 5.325], [-6.02, -1.158, 5.325], [-8.027, 2.317, 5.325], [-2.007, -1.158, 5.325], [-4.013, 2.317, 5.325], [-6.02, 5.793, 5.325], [-6.085, 5.767, 7.75], [-2.013, 5.844, 7.788], [-7.945, -4.622, 7.723], [-3.896, 2.288, 7.819], [-7.989, 2.322, 7.814], [-1.949, -1.132, 7.849], [-6.0, -1.197, 7.807], [-4.099, 6.895, 8.546], [-1.847, 3.548, 8.557], [-5.918, 3.441, 8.559], [-8.008, 0.002, 8.605], [-6.003, -3.515, 8.703], [-9.941, 3.505, 8.747], [-3.959, -0.003, 8.786], [-6.813, -4.87, 10.969], [-4.165, 6.528, 11.018], [-1.726, 4.052, 11.052], [-5.028, -1.999, 11.05], [-6.211, 3.38, 11.038], [-2.519, 9.472, 11.074], [-7.701, 0.267, 11.079], [-3.31, 1.0, 11.126], [-7.329, 2.035, 11.445], [-2.692, 5.586, 11.44], [-2.938, 2.814, 11.489], [-6.157, -0.477, 11.506], [-1.664, 0.438, 11.526], [-7.223, 4.8, 11.499], [-3.724, 8.199, 11.561], [-6.33, -3.16, 11.631], [-5.199, 6.428, 12.466], [-8.824, -2.469, 12.519], [-8.736, 0.313, 12.517], [-5.288, 3.667, 12.524], [-9.75, 2.851, 12.623], [-7.715, -4.899, 12.585], [-4.258, -1.532, 12.639], [-4.221, 1.127, 12.64], [-6.438, 5.095, 13.4], [-1.938, 5.922, 13.398], [-3.672, 2.885, 13.436], [-8.133, 2.054, 13.438], [-0.909, 0.76, 13.457], [-2.614, -2.276, 13.445], [-7.169, -3.197, 13.437], [-5.452, -0.174, 13.468], [-3.21, 4.669, 14.144], [-2.99, 7.399, 14.152], [-2.022, 2.205, 14.184], [-6.711, -1.436, 14.177], [-6.528, 1.302, 14.182], [-5.52, -3.883, 14.168], [-7.662, 3.81, 14.178], [-2.151, -0.537, 14.197], [-4.511, 2.896, 15.207], [-3.488, -2.319, 15.202], [-9.0, 2.033, 15.192], [-8.037, -3.191, 15.213], [-4.653, 0.15, 15.226], [-5.629, 5.392, 15.176], [-9.162, -0.716, 15.173], [-8.137, -5.896, 15.214], [-5.763, 1.596, 15.965], [-4.746, -3.613, 15.946], [-2.238, 7.677, 15.936], [-1.244, 2.477, 15.971], [-8.499, 3.785, 15.96], [-7.524, -1.454, 15.95], [-2.99, -0.569, 15.963], [-4.001, 4.64, 15.948], [-6.884, 3.028, 16.725], [-5.878, -2.184, 16.695], [-3.356, 9.119, 16.688], [-2.373, 3.897, 16.719], [-7.011, 0.302, 16.697], [-5.976, -4.905, 16.718], [-3.475, 6.38, 16.703], [-2.481, 1.179, 16.713], [-4.859, 4.623, 17.734], [-3.84, -0.569, 17.734], [-9.357, 3.782, 17.734], [-8.382, -1.451, 17.728], [-4.974, 1.906, 17.747], [-3.948, -3.306, 17.726], [-9.484, 1.043, 17.723], [-8.465, -4.168, 17.747], [-6.095, 3.331, 18.511], [-5.08, -1.872, 18.466], [-2.574, 9.436, 18.463], [-1.574, 4.192, 18.505], [-6.825, -4.893, 18.502], [-7.864, 0.282, 18.473], [-3.326, 1.187, 18.49], [-4.335, 6.358, 18.484], [-7.204, 4.767, 19.271], [-6.206, -0.436, 19.196], [-1.667, 0.464, 19.217], [-2.719, 5.587, 19.281], [-7.332, 2.007, 19.282], [-6.311, -3.155, 19.242], [-3.823, 8.112, 19.208], [-2.807, 2.913, 19.262]]}}], "notes_on_the_results": {"notes": ["the chemical potentials given are in the middle of the range that the two crystals allow; the search could add or remove atoms at those, as if from a reservoir, and the interface energy includes what that gained; had the two crystals been their only source, with pure elements left over, the same cells would give about −1.1 J/m², or less if those elements reacted in turn", "at electron barriers under 0.28 eV the Fermi level is inside r²SCAN's own conduction band, whose electrons may hold the barrier up", "at hole barriers under 0.02 eV the Fermi level is inside r²SCAN's own valence band, whose holes may hold the barrier up", "in all of its cells the two crystals have mixed, so the interface isn't abrupt: the barrier there is that of the mixed layer found, and not of the contact's own crystal and face, and the interface energy includes the heat of that reaction, as far as this thin cell and short search let it go"]}, "run_times": ["structure search with the learned potential PET-MAD, 8 runs (211 to 276 atoms): 869 to 1,699 s each on 16 vCPUs (AMD EPYC, Intel Xeon).", "r²SCAN relaxation in our DFT code, 2 runs (211 to 213 atoms): 329 to 731 s each on 16 vCPUs (AMD EPYC, Intel Xeon).", "r²SCAN single point in our DFT code (211 atoms): 482 s on 60 vCPUs (AMD EPYC).", "r²SCAN single point in our DFT code (213 atoms): 302 s on 60 vCPUs (AMD EPYC)."]}